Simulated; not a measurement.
{"formula": "Na3V(SO4)3", "space_group": "P-1", "property": "relaxed structure and formation energy", "method": {"name": "r²SCAN+U (U = 1 eV on V)", "program": "dft", "known_error": "On oxides and halides with a U in our tests, it missed measured formation enthalpies by 0.03 eV per atom and volumes by 1% on average. Its competing phases and elements may have used any of our builds. Put on one zero, their energies agreed within 0.13 meV per atom in nine of ten, but about one magnetic run in fifty ended in another state."}, "notes": ["A learned potential took the relaxation's first steps, and DFT finished it. No distortion of lower symmetry was looked for, except any that an order of spins or orbitals brings, so the crystal may be unstable against one.", "The hull is built from a list of measured and predicted phases of these elements, in the same method. Most of those were relaxed by a learned potential and then loosely by DFT, which in a few left the potential's cell as it was.", "The energies of the metals with a U, and of O₂, F₂ and Cl₂, each have a shift that is fitted to measured formation enthalpies.", "A label such as Na1 counts that element's sites, in the structure's order.", "The formation energy is relative to bcc Na, V's fitted energy, orthorhombic S₈ and O₂'s fitted energy.", "In our tests on oxides, the gap in r²SCAN with a U missed measured ones by 0.5 eV on average, and was about as often too wide as too narrow.", "r²SCAN+U can choose the wrong magnetic order, or give one to a crystal that really has none.", "With a U, an order of the d orbitals can distort a crystal far more than it really does."], "caution": "Some of these results are doubtful; see the notes after them.", "structure": {"cell": {"a": 8.141, "b": 8.339, "c": 8.416, "alpha": 106.9, "beta": 107.84, "gamma": 107.6}, "sites": [["Na", "2i", 0.1288, 0.2676, 0.6489], ["Na", "2i", 0.2565, 0.6437, 0.113], ["Na", "2i", 0.3691, 0.8983, 0.7402], ["V", "1a", 0, 0, 0], ["V", "1h", 0.5, 0.5, 0.5], ["S", "2i", 0.0431, 0.396, 0.2584], ["S", "2i", 0.2525, 0.0406, 0.3955], ["S", "2i", 0.4172, 0.2836, 0.0724], ["O", "2i", 0.0165, 0.758, 0.9235], ["O", "2i", 0.0255, 0.6766, 0.6258], ["O", "2i", 0.0264, 0.4731, 0.7873], ["O", "2i", 0.0631, 0.9947, 0.2495], ["O", "2i", 0.2087, 0.9849, 0.5332], ["O", "2i", 0.2585, 0.4962, 0.3442], ["O", "2i", 0.2756, 0.1185, 0.071], ["O", "2i", 0.3235, 0.3771, 0.9835], ["O", "2i", 0.3566, 0.952, 0.3193], ["O", "2i", 0.3661, 0.2479, 0.4885], ["O", "2i", 0.45, 0.5924, 0.7266], ["O", "2i", 0.471, 0.7861, 0.0123]], "relaxed_in": "r²SCAN+U (U = 1 eV on V)", "before_relaxation": {"source": "a measured one from the Crystallography Open Database", "space_group": "R-3", "cell": {"a": 13.439, "c": 9.091}, "sites": [["Na", "18f", 0.0303, 0.4412, 0.3247], ["V", "3a", 0, 0, 0], ["V", "3b", 0, 0, 0.5], ["S", "18f", 0.0251, 0.1874, 0.2401], ["O", "18f", 0.007, 0.8779, 0.6182], ["O", "18f", 0.0284, 0.7413, 0.7573], ["O", "18f", 0.0338, 0.8972, 0.8801], ["O", "18f", 0.0837, 0.5651, 0.8865]]}}, "values": {"formation_energy_eV_per_atom": -1.981, "energy_above_hull_meV_per_atom": 0, "band_gap_eV": 1.32, "gap_is_direct": false, "least_direct_gap_eV": 1.34, "density_g_per_cm3": 2.88, "volume_Å3_per_atom": 12.36, "magnetic_order": "ferromagnetic", "kind_of_order_is_decided_in_this_method": false, "net_moment_μB_per_formula_unit": 2.0, "dimensions_of_bonding": 3, "is_polar": false, "nearest_neighbours_Å": {"S–O": 1.45, "V–O": 1.96, "Na–O": 2.27}, "neighbours": {"Na1": "8 O at 2.30 to 2.87 Å [1 more O at 3.24 Å]", "Na2": "7 O at 2.33 to 2.72 Å", "Na3": "7 O at 2.27 to 2.91 Å [1 more O at 3.30 Å]", "V1 and V2": "6 O at 1.96 to 2.05 Å [VO₆ octahedron, angles 84 to 96°]", "S1, S2 and S3": "4 O at 1.45 to 1.51 Å", "O1, O4, O6 and O10": "1 S at 1.50 to 1.51 Å, 1 V at 1.99 to 2.02 Å (S–O–V 129 to 155°) and 1 Na at 2.59 to 2.79 Å", "O2, O8 and O9": "1 S at 1.45 Å and 2 Na at 2.36 to 2.52 Å", "O3, O5 and O12": "1 S at 1.46 to 1.47 Å and 3 Na at 2.27 to 2.71 Å", "O7": "1 S at 1.50 Å, 1 V at 1.96 Å (S–O–V 139°) and 1 Na at 2.91 Å", "O11": "1 S at 1.51 Å, 1 V at 2.05 Å (S–O–V 132°) and 2 Na at 2.80 and 2.87 Å"}, "shortest_distances_of_other_pairs_Å": {"Na–S": 3.02, "Na–Na": 3.64, "Na–V": 3.83}, "lowest_mixture_of_other_formulas": [{"formula": "NaV(SO4)2", "space_group": "C2/m", "share_of_atoms": 0.632, "formation_energy_eV_per_atom": -1.934}, {"formula": "Na2SO4", "space_group": "Fddd", "share_of_atoms": 0.368, "formation_energy_eV_per_atom": -2.054, "structure_is_from": "the Materials Project"}], "energy_above_that_mixture_meV_per_atom": -3}, "measured": ["The calculation began from the structure of COD 1558517 (Acta Chemica Scandinavica, 1994, doi:10.3891/acta.chem.scand.48-0724).", "Measured on Na3VS3O12 (R-3): volume 12.47 Å³/atom (293 K, diffraction)."], "notes_on_the_results": {"notes": ["The lowest orders that were compared lie within 1 meV per magnetic atom of each other, so in this method the crystal would order only below about 10 K, if at all, unless other pairs of spins couple more strongly.", "The crystal's relaxation began in space group R-3 with 38 atoms in the primitive cell, and didn't keep that symmetry.", "Through its 8 O, Na1 shares edges with 3 Na, 1 V and 2 S, and corners with 3 Na, 1 V and 4 S. Through its 7 O, Na2 shares edges with 3 Na and 2 S, and corners with 2 Na, 2 V and 3 S. Through its 7 O, Na3 shares a face with 1 S, edges with 3 Na, and corners with 3 Na, 2 V and 4 S. Through its 6 O, V1 shares corners with 6 Na and 6 S. Through its 6 O, V2 shares edges with 2 Na, and corners with 4 Na and 6 S. Through their 4 O, S1 and S2 each share edges with 2 Na, and corners with 3 Na and 2 V. Through its 4 O, S3 shares a face with 1 Na, and corners with 5 Na and 2 V.", "No other structure of this formula was found to lie lower.", "The magnetic order is undecided, since the lowest states are too close to rank with confidence.", "The gap depends on the order: in r²SCAN+U and on the same k-points, another state, with opposed spins and no net moment, has a gap that is 0.07 eV wider.", "Occupations of the d shells' natural orbitals, out of 1 for each spin, with U = 1 eV on V: V1, majority 0.99, 0.98, 0.23, 0.22, 0.13 and minority 0.20, 0.19, 0.09, 0.06 × 2; V2, majority 0.99 × 2, 0.22, 0.21, 0.14 and minority 0.19, 0.18, 0.10, 0.07, 0.06.", "The electrons with a U may settle in several states, and this is the lowest that a search found in this cell. The orbitals with a U have less symmetry than the starting structure, and the atoms were free to follow.", "The band gap is indirect, from the zone-boundary point k = (0.5, 0, −0.5) to the zone-boundary point k = (0.5, 0, 0). Both edges of the gap belong to the majority spin. The least direct gap within one spin lies at the zone-boundary point k = (0.5, 0, −0.5). Here k is in the reciprocal axes of the conventional cell."]}, "run_times": {"relaxation_and_ground_state": ["The learned potential PET-OMat, first guess at the structure, which DFT may not use (38 atoms): 20 s on 4 vCPUs (AMD EPYC).", "r²SCAN+U single point (38 atoms, 3×3×3 k-mesh, spin-polarised): 22 s on 16 vCPUs (AMD EPYC).", "r²SCAN+U search for the lowest filling of the orbitals (38 atoms, 2×2×2 k-mesh, spin-polarised, light settings): 21 min on 4 vCPUs (AMD EPYC).", "r²SCAN+U search for the lowest filling of the orbitals, 2 runs (38 atoms, 8 k-points, spin-polarised, light settings): 29 s to 2.1 min each on 16 vCPUs (AMD EPYC).", "r²SCAN+U single point, 27 runs: from 13 s (38 atoms, 18 k-points, spin-polarised, light settings) to 1.8 min (76 atoms, 48 k-points, spin-polarised) on 16 vCPUs (AMD EPYC), summing to 18 min.", "r²SCAN+U relaxation, 2 runs (38 atoms, 3×3×3 k-mesh, spin-polarised): 46 s (7 steps) and 1.7 min (13 steps) on 16 vCPUs (AMD EPYC).", "r²SCAN+U single point with band energies, 2 runs (38 atoms, 96 k-points, spin-polarised): 66 s (bands at 60 k-points) and 1.7 min (bands at 122 k-points) on 16 vCPUs (AMD EPYC).", "Together these used 8.3 vCPU-hours."]}}